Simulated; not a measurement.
{"material": "amorphous Ta₀.₈Hf₀.₂O₂.₄ on monolayer WSe₂", "family": "amorphous insulators on monolayer channels", "design": {"channel": "WSe2", "host": "Ta", "guest": "Hf", "share": 0.2, "nitrogen": 0}, "what": "one cell of amorphous Ta₀.₈Hf₀.₂O₂.₄", "formula": "Hf6Ta24O72", "method": "Quenched from the melt with the learned potential PET-MAD, which also gave the vibrations, and relaxed with its cell in r²SCAN (our DFT code). The gap with vibrations is from one snapshot, so its difference from the gap at rest is noisy. A gap is at Γ. It passes over one filled level for every 20 anions, and up to as many empty ones that are spread over fewer than ten atoms. The optical permittivity is from r²SCAN in VASP.", "check_against_measurements": {"summary": "This method failed its check, against 20 barriers for holes by photoemission on MoS₂ and WS₂ of one or more layers. A change of insulator was 1.31 eV off (root mean square), where 0.5 was allowed and predicting no change gives 1.28. The values were 1.0 eV off, and the worst, one each of TiO₂ and ZnO, 2.5 eV. Three changes of channel on silica were 0.95 eV off, against 0.57. Six conduction edges by internal photoemission were from 0.4 eV too low to 1.4 eV too high. These figures are from before hydrogen was tethered to the anions in the melt. The channel's gap, which the barrier for electrons subtracts, is unchecked, as are the density, the permittivity and the bonds.", "properties": {}}, "caveats": ["By our own rule, a cell is partly crystallised if its cations' strongest Bragg peak is over half a perfect crystal's. Glassy ones have 0.15 to 0.4 of it, and some lie between.", "The hybrid's gaps of these glasses can miss those of real films by about 2 eV either way. Silica's is 9.9 eV against a measured 8.9 (Afanas'ev and Stesmans, 2000)."], "quench_ps": 13.8, "partly_crystallised": false, "density_g_cm3": 7.433, "optical_permittivity_zz": 3.991, "gap_ev": {"r2scan": 3.894, "hse06": 4.971, "dielectric_dependent_pbe0": 5.745, "dielectric_dependent_pbe0_with_vibrations": 5.448}, "cations": {"Hf": {"anions_around": 6.5, "median_bond_angstrom": 2.11}, "Ta": {"anions_around": 5.583, "median_bond_angstrom": 1.96}}, "largest_force_left_ev_angstrom": 0.05, "structure_from_learned_potential": {"lattice_angstrom": [[11.39, 0.0, 0.0], [0.0, 11.39, 0.0], [0.0, 0.0, 11.39]], "sites_fractional": [["O", 0.6323, 0.6666, 0.8525], ["O", 0.1526, 0.3212, 0.4891], ["O", 0.6815, 0.7014, 0.4723], ["O", 0.1922, 0.8754, 0.9516], ["Ta", 0.6951, 0.0077, 0.6104], ["Ta", 0.4746, 0.051, 0.4497], ["O", 0.1116, 0.6053, 0.6678], ["Ta", 0.9675, 0.957, 0.5609], ["O", 0.9595, 0.7505, 0.0979], ["O", 0.8202, 0.3101, 0.5247], ["Ta", 0.2596, 0.5815, 0.7664], ["O", 0.0491, 0.7143, 0.3107], ["O", 0.7059, 0.4642, 0.9208], ["O", 0.8532, 0.5788, 0.312], ["O", 0.526, 0.169, 0.0839], ["Ta", 0.4152, 0.8859, 0.1673], ["Ta", 0.8196, 0.2236, 0.2249], ["Ta", 0.1327, 0.8525, 0.3253], ["O", 0.5639, 0.5963, 0.6483], ["Ta", 0.576, 0.0384, 0.9841], ["O", 0.6485, 0.3962, 0.7075], ["O", 0.0215, 0.1504, 0.807], ["O", 0.6758, 0.28, 0.2734], ["Hf", 0.3578, 0.8595, 0.8821], ["O", 0.943, 0.9936, 0.9594], ["O", 0.597, 0.6217, 0.0871], ["O", 0.4547, 0.97, 0.3027], ["O", 0.9068, 0.5237, 0.8208], ["O", 0.8113, 0.0651, 0.1921], ["O", 0.4351, 0.277, 0.6398], ["O", 0.624, 0.1485, 0.4926], ["O", 0.5196, 0.1326, 0.8572], ["O", 0.0348, 0.9469, 0.1765], ["Hf", 0.4709, 0.5343, 0.5013], ["O", 0.2366, 0.2015, 0.6853], ["O", 0.4469, 0.7048, 0.4844], ["O", 0.1482, 0.1315, 0.0023], ["O", 0.25, 0.8848, 0.2069], ["O", 0.3311, 0.2121, 0.8844], ["O", 0.7595, 0.8138, 0.0184], ["O", 0.3707, 0.3905, 0.4477], ["Ta", 0.2834, 0.3462, 0.5952], ["Ta", 0.3986, 0.1349, 0.736], ["Hf", 0.2686, 0.8754, 0.6147], ["O", 0.1044, 0.9227, 0.6466], ["O", 0.269, 0.3399, 0.0394], ["O", 0.9965, 0.374, 0.6395], ["Ta", 0.9555, 0.6161, 0.1858], ["O", 0.2245, 0.8132, 0.454], ["Ta", 0.1757, 0.4753, 0.0418], ["Ta", 0.6112, 0.7611, 0.9851], ["O", 0.5023, 0.5246, 0.3188], ["O", 0.8808, 0.5261, 0.0707], ["O", 0.4389, 0.8267, 0.6847], ["O", 0.9432, 0.2603, 0.3332], ["O", 0.3282, 0.5182, 0.6136], ["O", 0.0454, 0.9645, 0.4081], ["O", 0.0874, 0.5123, 0.1749], ["Ta", 0.8574, 0.4138, 0.9462], ["Hf", 0.1556, 0.2507, 0.8582], ["O", 0.548, 0.8946, 0.886], ["O", 0.8507, 0.2986, 0.0876], ["O", 0.0014, 0.1328, 0.5558], ["Hf", 0.5123, 0.3348, 0.3203], ["O", 0.8782, 0.5802, 0.5474], ["O", 0.3325, 0.017, 0.5232], ["O", 0.3097, 0.5582, 0.1098], ["O", 0.2166, 0.4043, 0.7557], ["Ta", 0.5804, 0.5105, 0.8104], ["O", 0.8656, 0.9907, 0.7087], ["O", 0.4149, 0.5635, 0.8254], ["O", 0.7321, 0.0647, 0.9443], ["O", 0.585, 0.9131, 0.1106], ["O", 0.4658, 0.3862, 0.1496], ["O", 0.437, 0.1865, 0.3616], ["O", 0.8232, 0.8132, 0.2922], ["Ta", 0.5607, 0.7681, 0.5921], ["O", 0.8414, 0.2704, 0.86], ["O", 0.0571, 0.3777, 0.9527], ["Ta", 0.6741, 0.2862, 0.5843], ["O", 0.437, 0.734, 0.2405], ["Ta", 0.9906, 0.2758, 0.4964], ["O", 0.5054, 0.3827, 0.9063], ["O", 0.3889, 0.9817, 0.0246], ["O", 0.2612, 0.7498, 0.7615], ["O", 0.1796, 0.5796, 0.9149], ["O", 0.7279, 0.1559, 0.6987], ["Ta", 0.0948, 0.9829, 0.0234], ["Ta", 0.8318, 0.7047, 0.4244], ["Ta", 0.4327, 0.2867, 0.0088], ["Ta", 0.8648, 0.1061, 0.8345], ["O", 0.6835, 0.8551, 0.6762], ["Hf", 0.8566, 0.8954, 0.1436], ["O", 0.5954, 0.3933, 0.4771], ["O", 0.3126, 0.992, 0.7665], ["O", 0.4291, 0.7579, 0.0184], ["O", 0.5168, 0.0565, 0.6465], ["O", 0.8086, 0.0044, 0.4942], ["Ta", 0.4593, 0.5879, 0.171], ["O", 0.923, 0.8007, 0.5283], ["Ta", 0.9693, 0.5298, 0.6702], ["O", 0.5815, 0.9183, 0.492]]}, "structure_after_r2scan": {"lattice_angstrom": [[11.492, -0.022, -0.178], [-0.022, 11.384, 0.478], [-0.178, 0.478, 11.236]], "sites_fractional": [["O", 0.643, 0.6571, 0.8468], ["O", 0.1616, 0.307, 0.4821], ["O", 0.7016, 0.717, 0.4618], ["O", 0.1851, 0.8413, 0.9711], ["Ta", 0.7003, 0.0078, 0.6212], ["Ta", 0.4722, 0.058, 0.4695], ["O", 0.1173, 0.6131, 0.6608], ["Ta", 0.9638, 0.9523, 0.5756], ["O", 0.9761, 0.7936, 0.083], ["O", 0.834, 0.3173, 0.5403], ["Ta", 0.2674, 0.5764, 0.7538], ["O", 0.0315, 0.7328, 0.318], ["O", 0.7071, 0.456, 0.9236], ["O", 0.8444, 0.6118, 0.2665], ["O", 0.5132, 0.1554, 0.0803], ["Ta", 0.4072, 0.8932, 0.2006], ["Ta", 0.8183, 0.2418, 0.2333], ["Ta", 0.1122, 0.8724, 0.3322], ["O", 0.5684, 0.5976, 0.6395], ["Ta", 0.5703, 0.0207, 0.9971], ["O", 0.6501, 0.3897, 0.7104], ["O", 0.0141, 0.1637, 0.8087], ["O", 0.6766, 0.2936, 0.2795], ["Hf", 0.3418, 0.8388, 0.9073], ["O", 0.9476, 0.9996, 0.9724], ["O", 0.6012, 0.5986, 0.0978], ["O", 0.4139, 0.9604, 0.3451], ["O", 0.894, 0.5078, 0.7854], ["O", 0.8061, 0.092, 0.1885], ["O", 0.4315, 0.2715, 0.6455], ["O", 0.6248, 0.1629, 0.5026], ["O", 0.5255, 0.1078, 0.8548], ["O", 0.017, 0.9694, 0.1936], ["Hf", 0.4728, 0.5343, 0.495], ["O", 0.2328, 0.1981, 0.6978], ["O", 0.4733, 0.7014, 0.4478], ["O", 0.1574, 0.0989, 0.9938], ["O", 0.2226, 0.9076, 0.1991], ["O", 0.3426, 0.1977, 0.8881], ["O", 0.7448, 0.8025, 0.044], ["O", 0.3744, 0.3858, 0.4493], ["Ta", 0.2834, 0.3448, 0.5944], ["Ta", 0.3976, 0.1224, 0.7388], ["Hf", 0.2657, 0.8861, 0.6186], ["O", 0.0998, 0.9109, 0.6645], ["O", 0.2575, 0.3288, 0.0236], ["O", 0.0276, 0.3819, 0.6315], ["Ta", 0.9539, 0.6401, 0.1494], ["O", 0.2221, 0.8328, 0.4564], ["Ta", 0.1618, 0.4684, 0.035], ["Ta", 0.6148, 0.7318, 0.9812], ["O", 0.4887, 0.525, 0.3105], ["O", 0.8981, 0.5632, 0.0198], ["O", 0.435, 0.8302, 0.6212], ["O", 0.9439, 0.2608, 0.3438], ["O", 0.3242, 0.5212, 0.5987], ["O", 0.0394, 0.9795, 0.4229], ["O", 0.0817, 0.5308, 0.1621], ["Ta", 0.8619, 0.4156, 0.9384], ["Hf", 0.1661, 0.2434, 0.8641], ["O", 0.5414, 0.8788, 0.9089], ["O", 0.8602, 0.3404, 0.1054], ["O", 0.0044, 0.1291, 0.5757], ["Hf", 0.515, 0.3395, 0.3248], ["O", 0.9012, 0.5735, 0.5043], ["O", 0.3284, 0.0506, 0.552], ["O", 0.3, 0.5318, 0.1086], ["O", 0.2303, 0.4008, 0.759], ["Ta", 0.5848, 0.5034, 0.8039], ["O", 0.8638, 0.9833, 0.7247], ["O", 0.4223, 0.5538, 0.8136], ["O", 0.7313, 0.0363, 0.9736], ["O", 0.5656, 0.9186, 0.1535], ["O", 0.4648, 0.3814, 0.1469], ["O", 0.443, 0.1847, 0.3558], ["O", 0.8225, 0.8487, 0.2832], ["Ta", 0.5708, 0.7729, 0.5628], ["O", 0.8351, 0.2593, 0.8906], ["O", 0.0504, 0.3717, 0.9474], ["Ta", 0.6859, 0.2902, 0.5896], ["O", 0.4009, 0.7298, 0.2222], ["Ta", 0.0, 0.2731, 0.5039], ["O", 0.5093, 0.3698, 0.9022], ["O", 0.3807, 0.9581, 0.0362], ["O", 0.2811, 0.7464, 0.7614], ["O", 0.1832, 0.572, 0.903], ["O", 0.7338, 0.1532, 0.7118], ["Ta", 0.1041, 0.9544, 0.0495], ["Ta", 0.8452, 0.7213, 0.3986], ["Ta", 0.4271, 0.2856, 0.0137], ["Ta", 0.87, 0.1048, 0.8446], ["O", 0.6799, 0.8478, 0.6764], ["Hf", 0.8431, 0.9322, 0.1222], ["O", 0.6007, 0.4021, 0.4783], ["O", 0.3213, 0.973, 0.7786], ["O", 0.436, 0.7064, 0.001], ["O", 0.523, 0.0479, 0.6505], ["O", 0.8104, 0.0189, 0.5047], ["Ta", 0.4454, 0.5871, 0.1538], ["O", 0.9207, 0.8019, 0.5293], ["Ta", 0.9782, 0.5328, 0.6461], ["O", 0.5974, 0.938, 0.4804]]}, "run_times": ["r²SCAN and HSE06 on the channel in our DFT code, 2 runs (3 to 12 atoms): 24 to 45 s each on 16 vCPUs (AMD EPYC, Intel Xeon).", "melt, quench and vibrations of the glass with PET-MAD, 6 runs (102 atoms): 1,448 to 2,273 s each on 4 vCPUs (AMD EPYC).", "r²SCAN relaxation of the glass in our DFT code, 6 runs (102 atoms): 154 to 651 s each on 16 vCPUs (AMD EPYC, Intel Xeon).", "levels of the glass in our DFT code, once with HSE06 and twice with dielectric-dependent PBE0, 6 runs (102 atoms): 283 to 591 s each on 16 vCPUs (AMD EPYC, Intel Xeon).", "melt and quench of the film with PET-MAD, 16 runs (131 atoms): 1,069 to 2,166 s each on 4 vCPUs (AMD EPYC, Intel Xeon).", "relaxation of the sheet on the film with PET-MAD and D3, 16 runs (167 atoms): 312 to 773 s each on 4 vCPUs (AMD EPYC, Intel Xeon).", "r²SCAN+rVV10 relaxation of the stack in our DFT code, 16 runs (167 atoms): 87 to 355 s each on 16 vCPUs (AMD EPYC, Intel Xeon)."]}